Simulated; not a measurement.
{"material": "Fm-3m LaMg₃(100) on Fd-3m ScNi₂(100)", "family": "joints between two conductors", "design": {"substrate": "ScNi2", "film": "LaMg3", "fit": 1}, "method": "One abrupt interface between two stoichiometric slabs in vacuum, at 0 K, with the film strained to the substrate. Indices are on the axes of each space group's standard setting. Each crystal was relaxed beforehand in r²SCAN+rVV10 in VASP. The learned potential PET-MAD ranked its faces and endings, and with D3 chose the arrangement, and but for magnetic metals and some other magnets set the film's thinning and inner displacements and each slab's far face, which DFT holds as they are. r²SCAN+rVV10 in our DFT code (PAW, 480 eV, dipole correction) relaxed up to 6 Å on each side of the interface, and the same atoms of each slab alone, for up to three pairs of endings. The values are those of the pair with the highest work of separation less the cost of its two cuts, which is the potential's less what the bare slabs gain in DFT.", "check_against_measurements": {"summary": "The works were compared with published values for 30 pairs. The 6 pairs of solid elements, whose values rest on estimated surface energies, were 0.27 J/m² off (root mean square), but the 24 of a metal on a carbide, nitride or boride, mostly measured as liquid drops and then raised by 28% (the median by which the solid metals' calculated surface energies exceed their liquids' measured surface tensions), were 1.3 J/m² too high on average, and their differences hardly beat predicting none (1.15 against 1.26 J/m²). The work functions of 41 faces, nearly all of elements, were 0.31 eV off, and 0.11 eV too low on average. Works between other compounds, and the distance, are unchecked. About a fifth of the library was added after this comparison: most of its magnets, ordered alloys and semimetals, every crystal of over 24 atoms, and those with Pr, Nd or a noble gas.", "properties": {"work of separation": {"bar": "missed, with an error in a change of 1.18 J/m², against a bar of 0.45 and 1.44 for predicting no change", "least_change_taken_as_resolved": "1.45 J/m²"}, "contact potential": {"bar": "missed, with an error in a change of 0.41 eV, against a bar of 0.30 and 0.82 for predicting no change", "least_change_taken_as_resolved": "0.45 eV"}}}, "warnings": ["Nothing tests how far the two crystals would react in time, or whether this interface could be grown. Other faces, endings or oxygen contents can give very different values."], "caution": "Some of these results are doubtful; see the notes after them.", "substrate": {"formula": "ScNi2", "space_group": "Fd-3m", "lattice_lengths_A": [6.838, 6.838, 6.838], "face": "(100)", "cells_in_the_ending": 1, "outer_planes_before_relaxing": "Ni₂, Sc at 0.9 Å, Ni₂ at 1.7 Å, Sc at 2.6 Å", "on_the_relaxed_bare_face": "each element's outermost atom lies at a depth of 0.0 Å for Ni and 0.5 Å for Sc", "bare_work_function_eV": 4.33}, "film": {"formula": "LaMg3", "space_group": "Fm-3m", "lattice_lengths_A": [7.47, 7.47, 7.47], "face": "(100)", "cells_in_the_ending": 1, "outer_planes_before_relaxing": "LaMg, Mg₂ at 1.9 Å", "on_the_relaxed_bare_face": "each element's outermost atom lies at a depth of 0.0 Å for La and 0.2 Å for Mg", "note": "The lattice lengths are the unstrained crystal's, and the bare levels the strained film's.", "bare_work_function_eV": 3.15}, "fit": "4 cells of LaMg₃(100) on 5 of ScNi₂(100), with [01-1] along [01-3], in 116.9 Å² and 169 atoms; the film is strained by +2.4% and +2.4% in the plane and −2.1% along its normal", "values": {"work_of_separation_J_per_m2": 2.52, "shortest_distance_across_A": 2.42, "contact_potential_eV": -1.18}, "standard_errors": {"work_of_separation_J_per_m2": 0.09, "contact_potential_eV": 0.38, "shortest_distance_across_A": 0.03}, "definitions": {"work_of_separation_J_per_m2": "The energy to part the interface into two relaxed slabs, with the film still strained.", "shortest_distance_across_A": "The shortest distance between an atom of the substrate and one of the film.", "contact_potential_eV": "The film's work function less the substrate's, on the bare faces that join.", "standard_errors": "Rough allowances for tied endings, a field in a slab, charge in r²SCAN's bands or a semimetal's gap on the k-mesh. They aren't statistical, and leave out the method's own error."}, "search": ["the learned potential PET-MAD, with D3's dispersion, relaxed 48 placings of 6 pairs of endings, and has a work of separation of 2.78 J/m² for this one", "ScNi₂ ends, before relaxing and in one cell of its face, in Ni₂, Sc at 0.9 Å, Ni₂ at 1.7 Å, Sc at 2.6 Å", "LaMg₃ ends, before relaxing and in one cell of its face, in LaMg, Mg₂ at 1.9 Å"], "other_endings": ["in the same DFT with LaMg₃ ending in Mg₂, LaMg at 1.9 Å, which ranks 0.04 J/m² behind: contact potential −0.87 eV and work of separation 2.48 J/m², with a bare work function of 3.46 eV for LaMg₃ and Mg–Ni nearest across (its joined cell's furthest atom, of Mg, moved 2.43 Å; less sure, for a rearranged joined cell and a slab that may have changed form)", "in the same DFT with ScNi₂ ending in Ni, Sc at 0.9 Å, Ni₂ at 1.7 Å, Sc at 2.6 Å (the cut goes through a plane of Ni₂, and leaves it partly filled, with Ni) and LaMg₃ ending in Mg₂, LaMg at 1.9 Å, which ranks 0.05 J/m² behind: contact potential −0.41 eV and work of separation 2.70 J/m², with a bare work function of 3.87 eV for ScNi₂, a bare work function of 3.46 eV for LaMg₃ and Mg–Ni nearest across (its joined cell's furthest atom, of Mg, moved 1.87 Å; less sure, for a rearranged joined cell)", "another pair of endings ties with the first, in this ranking or in the potential's alone, so its values could have come first"], "bonding": "shortest distance across 2.42 Å (Mg–Ni, the film's atom first); contacts within 1.17 times their covalent radii and 0.7 Å of both atoms' shortest: Mg–Ni 12.0 per nm² at 2.42–3.10 Å, La–Ni 12.8 per nm² at 2.47–3.16 Å, Mg–Sc 4.3 per nm² at 2.97–3.32 Å, La–Sc 1.7 per nm² at 3.17–3.27 Å", "structure": {"cell_A": [[4.835, 9.67, 0.0], [-9.67, 4.835, 0.0], [0.0, 0.0, 38.4]], "symbols": "Sc Ni Ni Sc Ni Ni Sc Ni Ni Sc Ni Ni Sc Ni Ni Sc Ni Ni Sc Ni Ni Sc Ni Ni Sc Ni Ni Sc Ni Ni Sc Ni Ni Sc Ni Ni Sc Ni Ni Sc Ni Ni Sc Ni Ni Sc Ni Ni Sc Ni Ni Sc Ni Ni Sc Ni Ni Sc Ni Ni Sc Ni Ni Sc Ni Ni Sc Ni Ni Sc Ni Ni Sc Ni Ni Sc Ni Ni Sc Ni Ni Sc Ni Ni Sc Ni Ni Sc Ni Ni Sc Ni Ni Sc Ni Ni Sc Ni Ni Sc Ni Ni Sc Ni Ni Mg Mg La Mg Mg Mg La Mg Mg Mg La Mg Mg Mg La Mg Mg Mg La Mg Mg Mg La Mg Mg Mg La Mg Mg Mg La Mg Mg Mg La Mg Mg Mg La Mg Mg Mg La Mg Mg Mg La Mg Mg Mg La Mg Mg Mg La Mg Mg Mg La Mg Mg Mg La Mg", "substrate_atoms": 105, "positions_from_the_learned_potential_A": [[-2.42, 4.83, 6.52], [-4.83, 8.41, 7.33], [-4.83, 6.09, 7.32], [-2.42, 7.25, 8.24], [-1.22, 4.83, 8.95], [-3.62, 4.84, 8.95], [-4.83, 7.25, 9.88], [-2.42, 6.04, 10.69], [-2.42, 8.47, 10.69], [-4.83, 4.84, 11.55], [-3.63, 7.22, 12.38], [-1.21, 7.28, 12.37], [-2.45, 4.77, 13.26], [-4.8, 8.45, 14.05], [-4.88, 6.0, 14.06], [-2.4, 7.3, 14.9], [-1.27, 4.95, 15.71], [-3.67, 4.76, 15.74], [-4.97, 7.12, 16.38], [-2.61, 6.24, 17.22], [-2.08, 8.46, 17.61], [-2.42, 9.67, 6.52], [-4.83, 13.25, 7.33], [-4.83, 10.93, 7.32], [-2.42, 12.08, 8.24], [-1.22, 9.67, 8.95], [-3.62, 9.67, 8.95], [-4.83, 12.09, 9.88], [-2.42, 10.87, 10.69], [-7.25, 3.63, 10.69], [-4.83, 9.67, 11.55], [-3.62, 12.1, 12.38], [-1.21, 12.07, 12.38], [-2.4, 9.69, 13.25], [-4.84, 13.27, 14.08], [-4.78, 10.86, 14.07], [-2.38, 12.08, 14.95], [-1.17, 9.72, 15.83], [-3.56, 9.62, 15.81], [-4.83, 12.07, 16.56], [-2.37, 10.94, 17.52], [-2.6, 13.27, 17.63], [-7.25, 4.83, 6.52], [0.0, 3.58, 7.33], [0.0, 1.26, 7.32], [-7.25, 7.25, 8.24], [-6.05, 4.83, 8.95], [-8.46, 4.84, 8.95], [0.0, 2.42, 9.88], [-7.25, 6.04, 10.69], [-7.25, 8.47, 10.69], [0.0, 0.0, 11.55], [1.2, 2.42, 12.39], [-6.05, 7.26, 12.39], [-7.24, 4.87, 13.28], [-0.02, 3.7, 14.05], [-0.02, 1.16, 14.05], [-7.69, 7.25, 15.14], [-6.08, 4.71, 15.82], [-8.45, 4.76, 15.75], [0.0, 4.11, 17.66], [-7.15, 6.09, 17.46], [-7.16, 8.49, 17.31], [-7.25, 9.67, 6.52], [0.0, 8.41, 7.33], [0.0, 6.09, 7.32], [2.42, 7.25, 8.24], [-6.05, 9.67, 8.95], [1.21, 4.84, 8.95], [0.0, 7.25, 9.88], [2.42, 6.04, 10.69], [2.42, 8.47, 10.69], [0.0, 4.84, 11.55], [1.21, 7.28, 12.38], [-6.04, 12.07, 12.39], [-7.23, 9.62, 13.26], [0.01, 8.49, 14.11], [-0.02, 6.1, 14.05], [2.39, 7.3, 14.92], [-5.99, 9.67, 15.71], [1.25, 4.99, 15.69], [0.01, 7.29, 16.73], [2.53, 6.1, 17.37], [2.49, 8.5, 17.67], [2.42, 9.67, 6.52], [-4.83, 3.58, 7.33], [0.0, 10.93, 7.32], [-2.42, 2.42, 8.24], [3.62, 9.67, 8.95], [1.21, 9.67, 8.95], [-4.83, 2.42, 9.88], [2.42, 10.87, 10.69], [-2.42, 3.63, 10.69], [0.0, 9.67, 11.55], [-3.63, 2.42, 12.39], [-1.22, 2.42, 12.39], [2.39, 9.76, 13.29], [-4.86, 3.59, 14.07], [0.04, 10.89, 14.11], [-2.08, 2.44, 15.22], [3.58, 9.62, 15.76], [1.22, 9.64, 15.88], [0.05, 12.04, 16.63], [2.23, 10.96, 17.61], [-2.54, 3.74, 17.56], [-1.03, 7.73, 31.88], [-2.23, 11.36, 31.87], [0.18, 10.15, 29.96], [-3.44, 8.94, 30.02], [-2.23, 11.36, 28.17], [-1.02, 7.73, 28.17], [-3.44, 8.94, 26.4], [0.18, 10.15, 26.4], [-1.02, 7.73, 24.57], [-2.23, 11.36, 24.57], [0.2, 10.26, 22.56], [-3.31, 9.05, 22.92], [-2.02, 11.64, 20.1], [-1.54, 8.22, 20.52], [-4.31, 9.23, 18.62], [0.12, 9.77, 18.63], [-3.44, 2.89, 31.88], [-4.65, 6.52, 31.87], [-2.23, 5.32, 29.96], [-5.86, 4.1, 30.02], [-4.65, 6.52, 28.17], [-3.44, 2.9, 28.17], [-5.86, 4.1, 26.4], [-2.23, 5.31, 26.4], [-3.44, 2.9, 24.57], [-4.65, 6.52, 24.57], [-2.19, 5.26, 22.71], [-5.78, 4.1, 22.71], [-4.52, 6.91, 21.22], [-2.91, 2.61, 19.99], [-5.2, 4.76, 18.82], [-2.02, 5.61, 19.47], [-5.86, 10.15, 31.88], [2.6, 8.94, 31.87], [-4.65, 12.57, 29.96], [1.39, 6.52, 30.02], [2.6, 8.94, 28.17], [-5.85, 10.15, 28.17], [1.39, 6.52, 26.4], [-4.65, 12.57, 26.4], [-5.86, 10.15, 24.57], [2.6, 8.94, 24.57], [-4.64, 12.61, 22.75], [1.4, 6.53, 22.98], [2.72, 9.42, 20.47], [-5.73, 9.99, 21.37], [1.52, 6.46, 19.69], [-4.91, 12.37, 19.44], [-8.28, 5.31, 31.88], [0.18, 4.11, 31.87], [-7.07, 7.73, 29.96], [-1.02, 1.68, 30.02], [0.19, 4.1, 28.17], [-8.27, 5.32, 28.17], [-1.02, 1.69, 26.4], [-7.07, 7.73, 26.4], [-8.28, 5.31, 24.57], [0.18, 4.1, 24.57], [-7.18, 7.66, 22.87], [-1.07, 1.6, 22.83], [-0.02, 3.6, 20.87], [-8.06, 5.12, 20.82], [-0.08, 0.9, 18.07], [-7.1, 7.69, 19.6]], "relaxed_positions_A": [[-2.42, 4.83, 6.52], [-4.83, 8.41, 7.33], [-4.83, 6.09, 7.32], [-2.42, 7.25, 8.24], [-1.22, 4.83, 8.95], [-3.62, 4.84, 8.95], [-4.83, 7.25, 9.88], [-2.42, 6.04, 10.69], [-2.42, 8.47, 10.69], [-4.83, 4.84, 11.55], [-3.63, 7.23, 12.39], [-1.22, 7.28, 12.38], [-2.45, 4.77, 13.26], [-4.8, 8.45, 14.09], [-4.87, 6.01, 14.09], [-2.4, 7.3, 14.89], [-1.28, 4.94, 15.72], [-3.68, 4.79, 15.8], [-4.92, 7.1, 16.45], [-2.52, 6.19, 17.32], [-2.16, 8.45, 17.54], [-2.42, 9.67, 6.52], [-4.83, 13.25, 7.33], [-4.83, 10.93, 7.32], [-2.42, 12.08, 8.24], [-1.22, 9.67, 8.95], [-3.62, 9.67, 8.95], [-4.83, 12.09, 9.88], [-2.42, 10.87, 10.69], [-7.25, 3.63, 10.69], [-4.83, 9.67, 11.55], [-3.62, 12.1, 12.39], [-1.21, 12.08, 12.4], [-2.4, 9.7, 13.23], [-4.85, 13.28, 14.09], [-4.79, 10.86, 14.08], [-2.4, 12.09, 14.95], [-1.18, 9.75, 15.83], [-3.56, 9.65, 15.82], [-4.84, 12.07, 16.56], [-2.36, 10.98, 17.57], [-2.65, 13.27, 17.6], [-7.25, 4.83, 6.52], [0.0, 3.58, 7.33], [0.0, 1.26, 7.32], [-7.25, 7.25, 8.24], [-6.05, 4.83, 8.95], [-8.46, 4.84, 8.95], [0.0, 2.42, 9.88], [-7.25, 6.04, 10.69], [-7.25, 8.47, 10.69], [0.0, 0.0, 11.55], [1.2, 2.42, 12.39], [-6.06, 7.26, 12.41], [-7.23, 4.88, 13.26], [-0.01, 3.7, 14.05], [-0.02, 1.16, 14.05], [-7.65, 7.26, 15.12], [-6.1, 4.72, 15.83], [-8.48, 4.78, 15.75], [-0.04, 4.08, 17.66], [-7.19, 6.11, 17.46], [-7.17, 8.49, 17.34], [-7.25, 9.67, 6.52], [0.0, 8.41, 7.33], [0.0, 6.09, 7.32], [2.42, 7.25, 8.24], [-6.05, 9.67, 8.95], [1.21, 4.84, 8.95], [0.0, 7.25, 9.88], [2.42, 6.04, 10.69], [2.42, 8.47, 10.69], [0.0, 4.84, 11.55], [1.21, 7.27, 12.38], [-6.05, 12.08, 12.39], [-7.22, 9.63, 13.25], [-0.0, 8.49, 14.11], [-0.02, 6.09, 14.06], [2.39, 7.3, 14.9], [-5.99, 9.65, 15.74], [1.24, 4.97, 15.71], [-0.01, 7.3, 16.7], [2.53, 6.1, 17.36], [2.46, 8.5, 17.65], [2.42, 9.67, 6.52], [-4.83, 3.58, 7.33], [0.0, 10.93, 7.32], [-2.42, 2.42, 8.24], [3.62, 9.67, 8.95], [1.21, 9.67, 8.95], [-4.83, 2.42, 9.88], [2.42, 10.87, 10.69], [-2.42, 3.63, 10.69], [0.0, 9.67, 11.55], [-3.63, 2.42, 12.39], [-1.22, 2.43, 12.4], [2.39, 9.76, 13.28], [-4.84, 3.61, 14.09], [0.04, 10.89, 14.11], [-2.06, 2.44, 15.22], [3.57, 9.63, 15.77], [1.21, 9.64, 15.88], [0.05, 12.02, 16.59], [2.22, 10.97, 17.6], [-2.56, 3.7, 17.6], [-0.99, 7.71, 32.01], [-2.19, 11.34, 32.01], [0.22, 10.14, 30.1], [-3.4, 8.92, 30.15], [-2.19, 11.34, 28.31], [-0.98, 7.72, 28.31], [-3.4, 8.92, 26.54], [0.22, 10.13, 26.54], [-0.99, 7.71, 24.71], [-2.19, 11.34, 24.71], [0.21, 10.2, 22.69], [-3.31, 9.03, 22.97], [-2.03, 11.55, 20.3], [-1.47, 8.11, 20.58], [-4.26, 9.28, 18.66], [0.09, 9.77, 18.65], [-3.4, 2.88, 32.01], [-4.61, 6.51, 32.01], [-2.19, 5.3, 30.1], [-5.82, 4.09, 30.15], [-4.61, 6.51, 28.31], [-3.4, 2.88, 28.31], [-5.82, 4.09, 26.54], [-2.19, 5.3, 26.54], [-3.4, 2.88, 24.71], [-4.61, 6.51, 24.71], [-2.17, 5.26, 22.84], [-5.73, 4.07, 22.79], [-4.49, 6.85, 21.21], [-2.93, 2.54, 20.08], [-5.3, 4.66, 18.84], [-2.06, 5.46, 19.58], [-5.82, 10.13, 32.01], [2.64, 8.93, 32.01], [-4.61, 12.55, 30.1], [1.43, 6.5, 30.15], [2.64, 8.92, 28.31], [-5.81, 10.14, 28.31], [1.43, 6.51, 26.54], [-4.61, 12.55, 26.54], [-5.82, 10.13, 24.71], [2.64, 8.92, 24.71], [-4.61, 12.58, 22.84], [1.41, 6.53, 22.99], [2.72, 9.3, 20.67], [-5.76, 10.01, 21.4], [1.53, 6.46, 19.59], [-4.82, 12.39, 19.52], [-8.24, 5.3, 32.01], [0.22, 4.09, 32.01], [-7.03, 7.72, 30.1], [-0.98, 1.67, 30.15], [0.23, 4.09, 28.31], [-8.23, 5.3, 28.31], [-0.99, 1.67, 26.54], [-7.03, 7.71, 26.54], [-8.24, 5.3, 24.71], [0.22, 4.09, 24.71], [-7.09, 7.65, 22.95], [-1.03, 1.61, 22.92], [0.06, 3.68, 20.95], [-8.07, 5.15, 21.0], [-0.12, 0.82, 18.17], [-7.08, 7.65, 19.64]], "largest_force_eV_per_A": 0.054}, "notes_on_the_results": {"warnings": ["The joined cell has rearranged, moving an atom of Sc in ScNi₂ by 1.9 Å and an atom of La in LaMg₃ by 1.6 Å, and another search could end elsewhere."]}, "run_times": ["structure search with the learned potential PET-MAD and D3 (169 atoms): 426 s on 16 vCPUs (AMD EPYC).", "r²SCAN+rVV10 relaxation of a slab in our DFT code, 7 runs (64 to 169 atoms): 68 to 814 s each on 16 vCPUs (Intel Xeon).", "r²SCAN+rVV10 single point of a slab in our DFT code, 3 runs (169 atoms): 479 to 571 s each on 60 vCPUs (Intel Xeon).", "r²SCAN+rVV10 single point of a slab in our DFT code, 4 runs (64 to 105 atoms): 51 to 402 s each on 16 vCPUs (Intel Xeon)."]}